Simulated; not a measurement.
{"formula": "VN", "space_group": "Fm-3m", "property": "sound speeds, the Debye temperature, and rough estimates of the thermal conductivity", "method": {"name": "Christoffel's equation for sound, starting from the crystal as relaxed in revTPSS", "program": "VASP 6.6.1", "run_in": "revTPSS", "by_quantity": ["Debye temperature, longitudinal speed of sound, transverse speed of sound: revTPSS, from the elastic constants"], "in_general": "The elastic constants, from strained cells in the ground state's own method, give the speeds and the Debye temperature. Cahill's model gives the conductivity of a glass, and Slack's formula a rough one for the crystal, with no scattering calculated and the anharmonicity guessed from Poisson's ratio. In our test on 51 measured crystals, with r²SCAN's elastic constants, Slack's was typically off by a factor of 2.6, either way. The ground state's own program gives the stresses. Our own scripts fit the elastic constants to them, and apply the published formulas."}, "values": {"longitudinal_sound_speed_of_a_polycrystal_in_km/s": 8.94, "shear_sound_speed_of_a_polycrystal_in_km/s": 4.96, "Debye_mean_of_the_sound_speeds_in_km/s": 5.48, "highest_sound_speed_in_any_direction_in_km/s": 9.72, "lowest_sound_speed_in_any_direction_in_km/s": 4.38, "acoustic_impedance_of_a_polycrystal_in_MRayl": 55.6, "Debye_temperature_from_the_elastic_constants_in_K": 794, "least_lattice_thermal_conductivity_at_300_K_by_Cahill's_model_in_W/(m_K)": 1.67, "lattice_thermal_conductivity_at_300_K_by_Slack's_formula_in_W/(m_K)": null}, "structure": {"cell": {"a": 4.11}, "sites": [["V", "4a", 0, 0, 0], ["N", "4b", 0.5, 0.5, 0.5]], "relaxed_in": "revTPSS", "starting_structure": "a measured one from the Crystallography Open Database"}, "notes_on_the_results": {"notes": ["Sound, from the elastic constants by VASP's revTPSS: in a polycrystal 8.94 km/s lengthwise and 4.96 in shear, from a bulk modulus of 293 GPa, a shear modulus of 153 GPa and a density of 6.21 g/cm³. Its acoustic impedance is 55.6 MRayl.", "The three waves' speeds in km/s are 9.72, 4.38 and 4.38 along a. Over all directions they range from 4.38 to 9.72.", "Debye temperature: 794 K, from a mean speed of 5.48 km/s, which is over the single crystal's directions and weights the slowest waves most.", "Cahill's model gives 1.67 W/(m K) at 300 K for the conductivity that its lattice would have as a glass, which is roughly the least that it could have.", "In revTPSS it is a metal, whose electrons carry and scatter heat, so Slack's estimate is left out."]}, "run_times": {"this_calculation": ["The learned potential PET-OMat, finite-difference Hessian to precondition DFT's relaxation, 6 runs (4 atoms): 1 s each on 4 vCPUs (AMD EPYC), summing to 6 s.", "VASP, revTPSS relaxation in a fixed cell for the elastic constants, 5 runs (4 atoms, 11,250 k-points, spin-polarised, 1 step): 7.9 to 24 min each on 32 vCPUs (AMD EPYC), summing to 64 min.", "VASP, revTPSS relaxation in a fixed cell for the elastic constants (4 atoms, 11,250 k-points, spin-polarised, 1 step): 7.5 min on 16 vCPUs (AMD EPYC).", "Together these used 36 vCPU-hours."]}}